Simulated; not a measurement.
{"formula": "LaNiGa2Ge", "space_group": "Imm2", "property": "relaxed structure and formation energy", "method": {"name": "r²SCAN", "program": "dft", "known_error": "On alloys and other crystals with few anions or none in our tests, it missed measured formation enthalpies by 0.05 eV per atom and volumes by 1.5% on average. Its competing phases and elements may have used any of our builds. Put on one zero, their energies agreed within 0.13 meV per atom in nine of ten, but about one magnetic run in fifty ended in another state."}, "notes": ["A learned potential took the relaxation's first steps, and DFT finished it. No distortion of lower symmetry was looked for, except any that an order of spins or orbitals brings, so the crystal may be unstable against one.", "The hull is built from a list of measured and predicted phases of these elements, in the same method. Most of those were relaxed by a learned potential and then loosely by DFT, which in a few left the potential's cell as it was.", "In our tests the cohesive energies of 22 transition metals missed by 0.4 eV per atom on average, and a compound carries its elements' errors in proportion.", "The states at the Fermi level are averaged over about 0.1 eV.", "A label such as Ga1 counts that element's sites, in the structure's order.", "Our list of phases has no other structure of this formula, so none was compared."], "values": {"formation_energy_eV_per_atom": -0.614, "energy_above_hull_meV_per_atom": 84, "cohesive_energy_eV_per_atom": 4.24, "band_gap_eV": 0.0, "states_at_fermi_level_per_eV_per_atom": 0.26, "unenhanced_sommerfeld_coefficient_mJ_per_K2_per_mol_of_atoms": 0.62, "density_g_per_cm3": 7.38, "volume_Å3_per_atom": 18.45, "magnetic_order": "none", "dimensions_of_bonding": 3, "is_polar": true, "nearest_neighbours_Å": {"Ga–Ga": 2.46, "Ni–Ge": 2.49, "La–Ge": 3.21}, "neighbours": {"La": "4 Ge at 3.21 Å, 8 Ga (4 at 3.24, 2 at 3.34 and 2 at 3.40 Å) and 4 Ni (2 at 3.31 and 2 at 3.43 Å)", "Ni": "2 Ge at 2.49 Å, 6 Ga (2 at 2.49 and 4 at 2.96 Å) and 4 La (2 at 3.31 and 2 at 3.43 Å)", "Ga1": "2 Ga at 2.46 Å, 2 Ni at 2.49 Å, 1 Ge at 2.58 Å and 4 La at 3.24 Å", "Ga2": "2 Ga at 2.46 Å, 2 Ge at 2.51 Å, 4 Ni at 2.96 Å and 4 La (2 at 3.34 and 2 at 3.40 Å) [distorted cuboctahedron]", "Ge": "2 Ni at 2.49 Å, 3 Ga (2 at 2.51 and 1 at 2.58 Å) and 4 La at 3.21 Å"}, "lowest_mixture_of_other_formulas": [{"formula": "La2Ga3Ge", "space_group": "Pmm2", "share_of_atoms": 0.4, "formation_energy_eV_per_atom": -0.85, "structure_is_from": "Alexandria"}, {"formula": "Ni2Ga3", "space_group": "P-3m1", "share_of_atoms": 0.333, "formation_energy_eV_per_atom": -0.426, "structure_is_from": "the Materials Project"}, {"formula": "LaNiGe2", "space_group": "Cmcm", "share_of_atoms": 0.267, "formation_energy_eV_per_atom": -0.809, "structure_is_from": "the Materials Project"}], "energy_above_that_mixture_meV_per_atom": 84}, "structure": {"cell": {"a": 4.148, "b": 4.206, "c": 10.573}, "sites": [["La", "2a", 0, 0, 0], ["Ni", "2b", 0, 0.5, 0.256], ["Ga", "2a", 0, 0, 0.6255], ["Ga", "2b", 0, 0.5, 0.7471], ["Ge", "2a", 0, 0, 0.3814]], "relaxed_in": "r²SCAN", "before_relaxation": {"source": "a calculated one from the Alexandria database", "space_group": "Imm2", "cell": {"a": 4.174, "b": 4.234, "c": 10.651}, "sites": [["La", "2a", 0, 0, 0], ["Ni", "2b", 0, 0.5, 0.2572], ["Ga", "2a", 0, 0, 0.6248], ["Ga", "2b", 0, 0.5, 0.7475], ["Ge", "2a", 0, 0, 0.3828]]}}, "notes_on_the_results": {"notes": ["The formation energy is relative to double hcp La, ferromagnetic fcc Ni, α-Ga and diamond Ge.", "No lower state came from starting with parallel or opposed spins."]}, "run_times": {"relaxation_and_ground_state": ["The learned potential PET-OMat, first guess at the structure, which DFT may not use (5 atoms): 9 s on 4 vCPUs (AMD EPYC).", "r²SCAN single point, 10 runs: from 12 s (5 atoms, 432 k-points, light settings) to 29 s (10 atoms, 196 k-points, spin-polarised, light settings) on 4 vCPUs (Intel Xeon), summing to 3.1 min.", "r²SCAN single point, 3 runs (10 atoms, spin-polarised, light settings): from 17 s (240 k-points) to 18 s (216 k-points) on 16 vCPUs (Intel Xeon), summing to 52 s.", "r²SCAN relaxation (5 atoms, 392 k-points, 5 steps): 25 s on 4 vCPUs (Intel Xeon).", "r²SCAN single point with band energies (5 atoms, 480 k-points, bands at 363 k-points): 35 s on 4 vCPUs (Intel Xeon).", "Together these used 31 vCPU-minutes."]}}